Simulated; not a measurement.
{"formula": "Sr2AgGa5", "space_group": "Cmcm", "property": "orbital make-up of the electronic states", "method": {"name": "r²SCAN, with Löwdin's projections of the states", "program": "our DFT code", "known_error": "In our tests on 61 crystals, our DFT code and VASP agreed within 0.05 eV on a centre and 1 point on a share nine times in ten, but another choice of orbitals often changes a share by 10 to 60% of itself, and typically moves a centre by 0.1 eV, or by 0.3 for an early metal's d and 0.7 for a metal's p."}, "notes": ["Our DFT code projects the states on free atoms' orbitals, made orthogonal by Löwdin's method, and our own script averages over energy, so counts and shares are approximate.", "A shell's centre is the mean energy of the middle 80% of its filled states, over all its element's atoms, and its marks are the means around their 10% and 90% points. Its count includes its share of the bonds, so a formally empty shell has one too.", "Energies are from the Fermi level, and states are counted down to −12 eV, or −17 for Ga 4s and Ga 4p. A shell may have gaps between its marks, so its centre is a mean and needn't be a level. Weight in a distant band can pull a mark far out, and the centre too.", "Densities of states are of both spins, and are converged to about 5%, except beside narrow peaks and in dips. Those at the Fermi level are averaged over about 0.1 eV, so beside a steep edge they take in its tail.", "The rest of the states lies in shells that aren't named, such as most elements' outer s, or in no orbital, as between the atoms. Most metals' empty p shells aren't projected on, so their neighbours' counts and shares take in part of that weight.", "The empty d shell of Sr is projected on for the shares, and not for the counts.", "The d shell of Sr is wide enough to take in part of the neighbours' states, so its weight at the Fermi level can be too high."], "values": {"filled_shells": {"Ag 4d": {"electrons_per_atom": 9.8, "centre_eV": -5.25, "lower_mark_eV": -5.8, "upper_mark_eV": -4.7}, "Ga 4s": {"electrons_per_atom": 1.2, "centre_eV": -6.26, "lower_mark_eV": -9.4, "upper_mark_eV": -2.1}, "Ga 4p": {"electrons_per_atom": 2.3, "centre_eV": -2.97, "lower_mark_eV": -7.5, "upper_mark_eV": -0.6}}, "states_at_the_fermi_level_per_eV_per_atom": 0.34, "mean_states_per_eV_per_atom_in_ranges_from_the_fermi_level": {"−1.5 to 0 eV": 0.38, "−0.3 to 0 eV": 0.34, "0 to 0.3 eV": 0.35, "0 to 1.5 eV": 0.35}, "shares_at_the_fermi_level_percent": {"Ga 4p": 50, "Sr 4d": 28, "Ga 4s": 8, "Ag 4d": 1, "the rest": 12}, "states_at_the_fermi_level_per_eV_per_atom_of_its_element": {"Sr 4d": 0.38, "Ag 4d": 0.037, "Ga 4s": 0.045, "Ga 4p": 0.27}}, "structure": {"cell": {"a": 4.424, "b": 17.413, "c": 9.305}, "sites": [["Sr", "4a", 0, 0, 0], ["Sr", "4c", 0, 0.2027, 0.25], ["Ag", "4c", 0, 0.5595, 0.25], ["Ga", "4c", 0, 0.4093, 0.25], ["Ga", "8f", 0, 0.1885, 0.6083], ["Ga", "8f", 0, 0.3522, 0.515]], "relaxed_in": "r²SCAN", "starting_structure": "a calculated one from the Alexandria database"}, "ground_state": {"method": "r²SCAN", "program": "our DFT code", "energy_above_hull_meV_per_atom": 56, "magnetic_order": "none"}, "notes_on_the_results": {"notes": ["Within 1.5 eV of the Fermi level the density of states, per eV and atom and averaged over about 0.1 eV, is highest (0.47) at −1.35 eV. Within 1.5 eV of the Fermi level it is lowest (0.27) at −0.45 eV."]}, "run_times": {"this_property": ["Our DFT code, r²SCAN single point with density of states, 2 runs (16 atoms, 256 k-points, 1,575-point k-mesh for the density of states): 59 to 95 s each on 16 vCPUs.", "Of these, the runs added for the analysis of the shells (methods run: r²SCAN) used 16 vCPU-minutes.", "Of these, the runs added for the analysis of the Fermi level (methods run: r²SCAN) used 25 vCPU-minutes.", "A calculation may also rest on runs that weren't added for it."]}}